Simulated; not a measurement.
{"formula": "BaAlSiH", "space_group": "P3m1", "property": "piezoelectric response", "method": {"name": "r²SCAN, from the Berry phases and stresses of strained cells, the Born charges and the vibrations at Γ, at 0 K", "program": "dft", "known_error": "In our tests of r²SCAN on three crystals like wurtzite, d₃₃ was 2 to 20% from the measured one, and a soft crystal's coefficients, or those whose electrons' and atoms' parts largely cancel, can be much further off."}, "notes": ["The H nuclei's zero-point motion is left out, and can change the response greatly where a hydrogen bond is short or a group of atoms turns easily.", "The coefficients are the independent ones of one domain, in Voigt's notation, with x along a and y in the plane of a and b. e is for a held strain, and d for a free crystal. Both change sign in the inverted crystal."], "structure": {"cell": {"a": 4.318, "c": 5.257}, "sites": [["Ba", "1a", 0, 0, 0], ["Al", "1b", "1/3", "2/3", 0.4622], ["Si", "1c", "2/3", "1/3", 0.5419], ["H", "1b", "1/3", "2/3", 0.1338]], "relaxed_in": "r²SCAN", "starting_structure": "a calculated one from the Materials Project"}, "values": {"largest_longitudinal_e_C_per_m2": 0.29, "largest_longitudinal_d_pC_per_N": 3.2, "largest_shear_d_pC_per_N": 4.4, "size_of_hydrostatic_d_pC_per_N": 5.3, "largest_longitudinal_g_mV_m_per_N": 20.3, "largest_thickness_coupling_k2_percent": 0.7, "largest_shear_thickness_coupling_k2_percent": 0.7, "largest_clamped_film_e31f_C_per_m2": 0.37, "largest_harvesting_figure_GPa": 0.85, "e_C_per_m2": {"e15": 0.18, "e22": 0.2, "e31": -0.25, "e33": -0.29}, "d_pC_per_N": {"d15": 3.2, "d22": 1.5, "d31": -1.1, "d33": -3.2}, "elastic_constants_GPa": {"C11": 132, "C12": 30.6, "C13": 24.5, "C33": 74.2, "C44": 42.5, "C14": -16.1}}, "ground_state": {"method": "r²SCAN", "program": "dft", "energy_above_hull_meV_per_atom": 0, "magnetic_order": "none"}, "notes_on_the_results": {"notes": ["The longitudinal e is largest in size along c, at −0.29 C/m². Of that, +0.26 comes from the electrons with the atoms held, and −0.55 from the atoms' shifts, to which the vibration at 1309 cm⁻¹ (97% H, by kinetic energy) gives −0.38.", "A plate's most nearly longitudinal thickness vibration has a coupling k² of up to 0.7%, with the plate's normal along c. Along it, the static permittivity with the cell held is 17.9, and the stiffness against stretching is 74 GPa. A shear thickness vibration's k² is up to 0.7%, with the normal along a. Its motion is along (x, y, z) = (0.00, 0.79, −0.61), with an e of 0.27 C/m² in size and a stiffness at zero field of 63.4 GPa. The static permittivity along that normal is 17.4.", "In a film that its substrate holds in the plane, the transverse coefficient e₃₁,f, which is the charge on its faces for a stretch in the plane, is up to 0.37 C/m² in size, with the film's normal along (x, y, z) = (0.00, −0.57, 0.82). With that normal, e₃₁,f is −0.37 C/m² for a stretch along (x, y, z) = (0.00, 0.82, 0.57), against −0.01 for one across that. Of the −0.37, +0.01 comes from the electrons with the atoms held, and −0.38 from the atoms' shifts. The harvesting figure e₃₁,f²/ε is up to 0.85 GPa, with the normal along (x, y, z) = (0.00, −0.57, 0.82), where the film's relative permittivity is 17.8.", "In size, the largest longitudinal d is 3.2 pC/N, along c. The largest voltage coefficient g of a plate with electrodes on its faces, which is d over the free crystal's permittivity, both along its normal, is 20.3 mV m/N, along c. The largest shear coefficient of any cut is 4.4 pC/N in size, with the field along a, and the shear in a plane that contains the field. The hydrostatic coefficient, which is the polarisation that an equal pressure on all sides gives, is 5.3 pC/N in size. For a field along the polar axis, in whichever sense gives the larger result, the least of the three principal strain coefficients is 1.1 pC/N, so the crystal swells in every direction.", "The remaining notes are on the crystal's structure and ground state.", "At its size, the gap in r²SCAN is typically 20 to 40% too narrow, by our tests, and can be under half the real one."]}, "run_times": {"this_property": ["r²SCAN DFPT Γ-point phonons, permittivity and Born charges with their ground state (4 atoms, 288 k-points, 972-point k-mesh for the density and further k-points of its own for the field's response): 15 s on 16 vCPUs (AMD EPYC).", "r²SCAN single point with Berry-phase polarisation, 5 runs (4 atoms, 448 k-points): 7 to 11 s each on 4 vCPUs (AMD EPYC), summing to 47 s.", "Together these used 7.1 vCPU-minutes."]}}